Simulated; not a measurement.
{"formula": "GaMo4Se8", "space_group": "F-43m", "property": "phonon spectrum", "method": {"name": "harmonic phonons by finite displacements in r²SCAN", "program": "Our DFT code for the forces and phonopy 4.13 for the interpolation, with our own scripts for the force constants and sums", "known_error": "In our tests of r²SCAN, 11 of 136 crystals with a measured structure had an imaginary mode, and in 7 crystals whose lowest mode was at 20i to 73i cm⁻¹, VASP's lay within 9 cm⁻¹ of it."}, "notes": ["Those differ slightly, which adds to the error of any difference between the runs, and can by itself fail a check.", "The force constants are from frozen waves at 5 distinct wavevectors, on a superlattice that is at least 14 Å across.", "Its magnetic state has less symmetry than its space group, as has any distortion that comes with it, which can split modes, and where it makes two kinds of one named point, the softer is listed.", "The zone's boundary is listed only where a wave doubles the cell.", "The dispersion's lines are in the reciprocal axes of the conventional cell, and run from Γ up to the wave that doubles the primitive cell. A point with * is interpolated, which is least sure for the lowest branches, and can make a real mode imaginary. The moments make some equivalent directions unlike. Each line is only one of those, and its indices don't say which. Without the LO–TO splitting, its longitudinal modes may be too low at ζ = 0, and any interpolated point is less sure.", "A negative frequency is an imaginary one.", "The remaining notes are on the crystal's structure and ground state.", "r²SCAN can choose the wrong magnetic order, or give one to a crystal that really has none."], "caution": "Some of these results are doubtful; see the notes after them.", "structure": {"cell": {"a": 10.252}, "sites": [["Ga", "4a", 0, 0, 0], ["Mo", "16e", 0.4007, 0.4007, 0.4007], ["Se", "16e", 0.1361, 0.1361, 0.1361], ["Se", "16e", 0.6352, 0.6352, 0.6352]], "relaxed_in": "r²SCAN", "starting_structure": "a measured one from the Crystallography Open Database"}, "values": {"has_imaginary_modes": true, "most_imaginary_frequency_cm-1": -127, "most_imaginary_at": "X", "highest_frequency_cm-1": 344, "optical_frequencies_at_gamma_cm-1": [-116, 87, 89, 89, 109, 111, 114, 116, 142, 144, 145, 145, 160, 164, 166, 170, 181, 201, 202, 220, 231, 232, 233, 235, 251, 253, 254, 261, 261, 277, 281, 284, 307, 335, 339, 343], "frequencies_at_zone_boundary_cm-1": {"X": [-127, 75, 75, 82, 87, 90, 102, 102, 113, 118, 133, 134, 137, 150, 156, 158, 163, 165, 169, 171, 190, 195, 206, 219, 225, 234, 235, 246, 249, 263, 263, 268, 281, 282, 291, 302, 332, 334, 342], "L": [-119, 59, 62, 75, 82, 83, 104, 108, 118, 124, 130, 140, 141, 146, 150, 157, 160, 163, 168, 173, 191, 195, 211, 220, 229, 233, 238, 246, 249, 260, 266, 267, 278, 286, 287, 301, 330, 335, 344]}, "dispersion_cm-1": {"(ζ, 0, 0)": {"ζ = 0": [-116, 0, 0, 0, 87, 89, 89, 109, 111, 114, 116, 142, 144, 145, 145, 160, 164, 166, 170, 181, 201, 202, 220, 231, 232, 233, 235, 251, 253, 254, 261, 261, 277, 281, 284, 307, 335, 339, 343], "ζ = 1/2*": [-122, 45, 53, 71, 84, 89, 89, 106, 113, 117, 117, 141, 144, 145, 150, 160, 161, 165, 172, 175, 196, 198, 217, 220, 228, 234, 236, 249, 252, 261, 262, 262, 279, 284, 286, 303, 333, 337, 343], "ζ = 1": [-127, 75, 75, 82, 87, 90, 102, 102, 113, 118, 133, 134, 137, 150, 156, 158, 163, 165, 169, 171, 190, 195, 206, 219, 225, 234, 235, 246, 249, 263, 263, 268, 281, 282, 291, 302, 332, 334, 342]}, "(ζ, ζ, 0)": {"ζ = 0": [-116, 0, 0, 0, 87, 89, 89, 109, 111, 114, 116, 142, 144, 145, 145, 160, 164, 166, 170, 181, 201, 202, 220, 231, 232, 233, 235, 251, 253, 254, 261, 261, 277, 281, 284, 307, 335, 339, 343], "ζ = 1/6*": [-117, 19, 23, 38, 87, 89, 90, 106, 114, 115, 118, 142, 143, 145, 146, 159, 164, 165, 170, 179, 199, 201, 220, 226, 231, 234, 236, 251, 253, 256, 261, 262, 277, 282, 284, 306, 335, 338, 343], "ζ = 1/2*": [-113, 57, 67, 83, 87, 89, 95, 99, 114, 122, 126, 138, 145, 149, 150, 157, 160, 164, 169, 170, 191, 197, 210, 221, 227, 234, 236, 248, 250, 261, 264, 267, 278, 284, 289, 301, 333, 335, 342], "ζ = 1": [-105, 75, 78, 86, 92, 100, 100, 107, 117, 117, 133, 133, 137, 144, 153, 156, 158, 167, 169, 171, 188, 191, 205, 220, 225, 231, 236, 247, 248, 261, 267, 271, 279, 287, 289, 299, 333, 337, 337]}, "(ζ, ζ, ζ)": {"ζ = 0": [-116, 0, 0, 0, 87, 89, 89, 109, 111, 114, 116, 142, 144, 145, 145, 160, 164, 166, 170, 181, 201, 202, 220, 231, 232, 233, 235, 251, 253, 254, 261, 261, 277, 281, 284, 307, 335, 339, 343], "ζ = 1/4*": [-112, 34, 37, 70, 85, 87, 92, 100, 115, 119, 123, 141, 143, 145, 148, 160, 164, 164, 170, 174, 197, 199, 215, 224, 229, 234, 235, 250, 252, 259, 262, 263, 277, 283, 285, 304, 336, 336, 342], "ζ = 1/2": [-106, 56, 62, 77, 82, 84, 99, 107, 118, 124, 131, 139, 144, 146, 147, 159, 160, 164, 167, 169, 193, 196, 207, 224, 226, 234, 235, 248, 249, 262, 264, 265, 276, 286, 288, 301, 333, 335, 343]}}, "density_of_states": {"bin_width_cm-1": 20, "percent_of_modes": [0, 0, 2, 4, 10, 6, 7, 11, 10, 5, 3, 9, 5, 10, 6, 2, 5, 2], "percent_imaginary": 2.6}, "mean_frequency_cm-1": null, "zero_point_energy_meV_per_atom": null, "vibrational_entropy_J_per_K_mol_atoms": null, "isochoric_heat_capacity_J_per_K_mol_atoms": null}, "ground_state": {"method": "r²SCAN", "program": "our DFT code", "energy_above_hull_meV_per_atom": 15, "magnetic_order": "ferromagnetic", "kind_of_order_is_decided_in_this_method": false}, "notes_on_the_results": {"notes": ["No Born charges could be had, so the LO–TO splitting is left out near Γ, and the top of each band of modes may be too low. So may the highest frequency, and any gap between the bands may be too wide or not be real.", "There are imaginary modes at 5 of the 5 wavevectors that were calculated. The lowest calculated mode is 127i cm⁻¹ at X. It has 57% of its kinetic energy on Mo and 42% on Se. So the crystal would distort at 0 K, unless zero-point motion prevents it. Heat can make such a structure stable, which harmonic phonons can't show.", "The sums over the modes don't count as values, since they need every mode to be real. With every imaginary mode, which is 2.6% of all, taken as a real one of the same size, the sums over the zone give a mean frequency of 190 cm⁻¹, a zero-point energy of 35.4 meV per atom, and at 298 K an entropy of 30.6 and a heat capacity of 23.0 J/(K·mol of atoms). The lowest gap in the spectrum runs from 238 to 246 cm⁻¹.", "The forces are those of its calculated ferromagnetic order at 0 K.", "The remaining notes are on the crystal's structure and ground state.", "The magnetic order is undecided, since the lowest states are too close to rank with confidence.", "A distortion to a lower symmetry strains the crystal by up to 0.9% and shifts atoms by up to 0.05 Å, which is averaged out in the structure that is given.", "In r²SCAN, a gap as narrow as this crystal's is often half the real one, or less."]}, "run_times": {"this_property": ["Our DFT code, r²SCAN single point, 106 runs (spin-polarised): from 35 s (13 atoms, 6×6×6 k-mesh) to 4.0 min (26 atoms, 108 k-points) on 16 vCPUs (AMD EPYC), summing to 4.3 h.", "Our DFT code, PBEsol+U single point, 8 runs (13 atoms, spin-polarised): from 8 s (16 k-points, light settings) to 28 s (48 k-points) on 4 vCPUs (AMD EPYC), summing to 1.9 min.", "Our DFT code, PBEsol+U search for the lowest filling of the orbitals, 2 runs (13 atoms, 2×2×2 k-mesh, spin-polarised, light settings): 9 s to 2.5 min each on 4 vCPUs (AMD EPYC).", "Our DFT code, PBEsol+U relaxation (13 atoms, 4×4×4 k-mesh, spin-polarised, 10 steps): 48 s on 16 vCPUs (AMD EPYC).", "Our DFT code, PBEsol+U relaxation (13 atoms, 5×5×5 k-mesh, spin-polarised, 4 steps): 92 s on 16 vCPUs (AMD EPYC).", "Our DFT code, PBEsol+U single point (13 atoms, 300 k-points, spin-polarised): 62 s on 16 vCPUs (AMD EPYC).", "Our DFT code, PBEsol+U single point with band energies, 2 runs (13 atoms, 300 k-points, spin-polarised): 32 s (bands at 16 k-points) and 64 s (bands at 153 k-points) on 16 vCPUs (AMD EPYC).", "phonopy, phonon spectrum and thermal properties from given force constants (13 atoms): 2 s on 4 vCPUs (Intel Xeon).", "phonopy, phonon density of states from given force constants (13 atoms): 2 s on 4 vCPUs (Intel Xeon).", "phonopy, phonon dispersion from given force constants (13 atoms): 2 s on 4 vCPUs (AMD EPYC).", "Together these used 71 vCPU-hours."]}}